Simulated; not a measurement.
{"formula": "RbPtF6", "space_group": "P-1", "property": "refractive index and optical absorption", "method": {"name": "r²SCAN by independent particles, moved to HSE06's gap, without excitons, local fields, phonons or spin–orbit coupling", "program": "dft", "known_error": "Our tests don't cover a spectrum that fails its checks."}, "notes": ["Coordinates of k are in the reciprocal axes of the conventional cell.", "The remaining notes are on the crystal's structure and ground state.", "The ground state's two gaps alone don't show whether spin–orbit coupling has inverted the bands.", "The magnetic orders were compared without spin–orbit coupling, which is strong on Pt, and can change which is lowest.", "r²SCAN can choose the wrong magnetic order, or give one to a crystal that really has none."], "caution": "Some of these results are doubtful; see the notes after them.", "structure": {"cell": {"a": 4.957, "b": 5.03, "c": 5.164, "alpha": 97.65, "beta": 96.49, "gamma": 97.59}, "sites": [["Rb", "1a", 0, 0, 0], ["Pt", "1h", 0.5, 0.5, 0.5], ["F", "2i", 0.1811, 0.5795, 0.308], ["F", "2i", 0.2933, 0.1826, 0.5722], ["F", "2i", 0.425, 0.7088, 0.8168]], "relaxed_in": "r²SCAN", "starting_structure": "a calculated one from the Alexandria database"}, "values": {"refractive_index_at_589_nm": null, "onset_of_direct_absorption_at_1_per_μm_eV": null}, "ground_state": {"method": "r²SCAN", "program": "dft", "energy_above_hull_meV_per_atom": 0, "magnetic_order": "ferromagnetic", "kind_of_order_is_decided_in_this_method": false}, "notes_on_the_results": {"notes": ["The unshifted direct gap is under 0.15 eV. The dipoles grow as one over that gap, and a shift doesn't shrink them, so the absorption near the edge can be far too high. So none of the figures in these notes is given as a value.", "Optical spectrum by independent particles, in the DFT code with r²SCAN, without excitons, local fields, phonons or spin–orbit coupling. Every transition is moved up by 1.49 eV, which makes the least direct gap 1.59 eV, as in HSE06. The band gap in HSE06 is 1.54 eV, and without phonons nothing is absorbed between the two.", "The transition across r²SCAN's least direct gap, at a point near k = (0.16, −0.2, 0.5), is weak: its Kane energy 2|p|²/m is 0.02 eV, as a mean over polarisations. No transition at that point up to 3.0 eV higher has a mean Kane energy of 1 eV. But absorption is strong just above that gap, from transitions at other k-points, so this one doesn't describe the edge, which is given no Kane energy.", "Averaged over polarisations, absorption reaches 1 per μm (10⁴ cm⁻¹) at 1.59 eV, which is 0.05 eV above the band gap of 1.54 eV, and 10 per μm at 1.59 eV. At 589 nm (2.10 eV) it is 20 per μm.", "The polarisations' onsets lie close together: their spread, from where one reaches 1 per μm to where all do, is 0.01 eV.", "Up to 9 eV, the mean ε₂, smoothed by 0.1 eV, has peaks of 16 at 1.7 eV, 2.3 at 4.4 eV, 0.37 at 5.6 eV and 3.7 at 7.6 eV.", "With the ions held, the mean permittivity is 4.68 in the static limit, for a long-wave index of 2.16 and a birefringence of 0.611. At 589 nm the mean refractive index is 0.00 (0.00 at 34° from b, 0.00 at 42° from a and 1.39 nearly perpendicular to the ab plane), with a birefringence of 1.385. That photon's energy lies above the direct gap, so the index there is the real part of a complex one, and can change fast with the wavelength. The mean index rises by 0.6961 from 656 to 486 nm, for an Abbe number of -1.4, which doesn't count, since the crystal absorbs at or near those wavelengths.", "Sunlight (AM1.5G) offers 27.7 mA/cm² above the band gap of 1.54 eV, of which a film 500 nm thick on a mirror, with no reflection at its front, absorbs 15.9. With only the radiative loss of a perfect absorber with that gap, the film's efficiency would be 18.0%.", "The shift exceeds the gap that it corrects, so the strength of the absorption near the edge is uncertain. In a magnet one shift for all transitions is crude, and those within an ion's own shell, which colour many such crystals, are missing. If p, d or f levels of Pt form a band edge, spin–orbit coupling mixes them, which can brighten a weak or forbidden transition, though not one that parity forbids.", "The remaining notes are on the crystal's structure and ground state.", "The crystal's relaxation began in space group C2/m with 8 atoms in the primitive cell, and didn't keep that symmetry.", "The magnetic order is undecided, since the lowest states are too close to rank with confidence.", "Without a U, the gap in r²SCAN of a compound with moments on an open d shell can be several times too narrow.", "Spin–orbit coupling takes the ground state's largest spin moment from 0.39 to 0.20 μB."]}, "run_times": {"this_property": ["HSE06 single point with band energies (8 atoms, 60 k-points, bands at 10 k-points, spin-polarised): 42 s on 16 vCPUs (Intel Xeon).", "r²SCAN single point with independent-particle optics (8 atoms, 770 k-points, 385-point k-mesh for the optics, 67 bands, k·p interpolation between the k-points, spin-polarised): 2.0 min on 16 vCPUs (Intel Xeon).", "r²SCAN single point with independent-particle optics (8 atoms, 770 k-points, 1 k-point for the optics, 16 empty bands, spin-polarised): 1.8 min on 16 vCPUs (Intel Xeon).", "Together these used 72 vCPU-minutes."]}}